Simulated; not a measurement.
{"formula": "Mg2NiSi2", "space_group": "C2/m", "property": "electric field gradients and quadrupole couplings", "method": {"name": "r²SCAN", "program": "our DFT code", "known_error": "In our tests on 74 crystals, 83 quadrupole couplings of various elements lay typically 10% from the measured ones, and within 25% four times in five, though small ones can be far off."}, "notes": ["The gradients are for atoms at rest. Vzz is the tensor's principal value of largest size. A coupling is the size of eQVzz/h, for the isotope's tabulated quadrupole moment Q (Stone, IAEA, INDC(NDS)-0833, 2021). A site's number counts its element's sites in the structure's order.", "The gradient at Ni is less sure than the known error says. In our repeats of gradients over 0.3 × 10²¹ V/m² that passed our other checks, our DFT code's and VASP's sizes differed by over a quarter at 17 of 48 sites of Ni and 12 of 44 of Ir, against 4% of all others."], "caution": "Some of these results are doubtful; see the notes after them.", "values": {"sites": {"Mg1": {"Vzz_1e21_V_per_m2": 0.42, "asymmetry": 0.99, "isotope": "25Mg", "quadrupole_coupling_size_MHz": 2.0, "highest_NQR_line_MHz": 0.531}, "Mg2": {"Vzz_1e21_V_per_m2": 0.61, "asymmetry": 0.11, "Vzz_axis": "along b", "isotope": "25Mg", "quadrupole_coupling_size_MHz": 2.92, "highest_NQR_line_MHz": 0.872}, "Ni": {"Vzz_1e21_V_per_m2": 2.29, "asymmetry": 0.56, "isotope": "61Ni", "quadrupole_coupling_size_MHz": 8.98, "highest_NQR_line_MHz": 4.72}, "Si1": {"Vzz_1e21_V_per_m2": -1.97, "asymmetry": 0.54}, "Si2": {"Vzz_1e21_V_per_m2": -1.8, "asymmetry": 0.05}}}, "structure": {"cell": {"a": 9.496, "b": 4.009, "c": 9.356, "beta": 117.81}, "sites": [["Mg", "4i", 0.0018, 0, 0.3276], ["Mg", "4i", 0.1919, 0, 0.1077], ["Ni", "4i", 0.2755, 0, 0.641], ["Si", "4i", 0.3553, 0, 0.4397], ["Si", "4i", 0.4876, 0, 0.1204]], "relaxed_in": "r²SCAN", "starting_structure": "a calculated one from the Open Quantum Materials Database"}, "ground_state": {"method": "r²SCAN", "program": "our DFT code", "energy_above_hull_meV_per_atom": 26, "magnetic_order": "none"}, "notes_on_the_results": {"notes": ["At Ni, Si1 and Si2, a coarser mesh of k-points may change the gradient by up to a quarter, or by 0.04 × 10²¹ V/m² where it is small.", "Where the asymmetry is near 1, Vzz's sign and axis say little."]}, "run_times": {"this_property": ["Our DFT code, r²SCAN single point with electric field gradients, 2 runs (10 atoms): 17 s (1,200 k-points) and 30 s (2,688 k-points) on 16 vCPUs (AMD EPYC)."]}}